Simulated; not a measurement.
{"step": "cyclo[CH(SiCl)CHCHCHCH]* → (Cp)* + SiCl*", "abbreviations": {"Cp": "cyclopentadienyl, C5H5"}, "face": "C54-TiSi₂(111)", "about": "Part of a network of reactions for the thermal atomic layer deposition of TiSi2 on itself. The slab was cut from the crystal at rev-vdW-DF2's lattice (a = 4.805, b = 8.267, c = 8.541 Å), and is 6.9 Å thick, with its lowest 42% of atoms held and Si outermost. In rev-vdW-DF2 it had the lowest surface energy of 26 endings of 9 low-index faces that aren't polar, each in its smallest cell, at chemical potentials midway between those of the film's equilibria with its two neighbouring solids. In rev-vdW-DF2's tests of this slab with Cl, CO and an adatom, a finer k-mesh than the energies' moved an energy of adsorption by up to 0.01 eV (1.1%), a wider cell (where the site was the same) by 0.006 eV (0.5%), and more held layers by 0.04 eV (3.5%), where the percentages are of those energies' mean size. The film is taken to be this form of the crystal, though it may grow in another, or be amorphous.", "method": "Plane-wave PAW DFT in our DFT code. rev-vdW-DF2 made the structures and vibrations, from starts that learned potentials proposed, and r²SCAN+rVV10, optB88-vdW and RPBE are single points on those structures. optB88-vdW is close kin to rev-vdW-DF2, so their agreement shows little, and RPBE has no dispersion, so it binds large fragments too weakly. A star marks what is adsorbed. Each fragment is alone in its cell on a clean face, where a film that grows is crowded and rough. Energies are electronic, with no zero-point energy unless they say so. The slab is Ti24Si48, with its lowest 30 atoms held, in a cell of 1.36 nm² by 22.5 Å, with a dipole correction. Its k-mesh is 2×2 shifted for structures and 3×3 for energies, which are extrapolated from a Gaussian smearing of 0.2 eV. Each energy had a search for lower electronic states. rev-vdW-DF2's also tested for a magnet, and the other methods have spin only where it found one. Wavenumbers are with the slab held still, so by the reduced mass the stretch of a bond to one of its atoms is too low, by up to about half where that atom is much the lighter. Reactants and products are each at their lowest found, and apart, from runs that aren't among those timed here. Atoms count as bonded within 1.22 times the sum of their covalent radii plus 0.1 Å, and hollows of different stacking aren't told apart.", "search": "The learned potential PET-MAD began 18 scans and 40 guesses with the bonds half made, and refined the lowest, which it also tried at 24 other places. Another learned potential climbed from 32 copies of the lowest tops. DFT tried 3 of the lowest paths, and a lower one may exist. Moves between sites and conformers are taken to be faster than the step. One calculator jumped between all these structures, which is the likely cause of any warning on its trajectory's energy.", "known_errors": ["Against 15 barriers of small molecules on Ru, Rh, Ir and NiAl, derived from measurements (three are those of functionals that match molecular beams, one of them RPBE), the mean absolute error was 0.41 eV (46% of the mean size) in rev-vdW-DF2, 0.50 (55%) in r²SCAN+rVV10, 0.35 (39%) in optB88-vdW and 0.16 (18%) in RPBE. On average rev-vdW-DF2 put the 7 from the gas 0.56 eV (77%) too low, the 5 splittings on the surface 0.29 eV (31%) too low and the 3 recombinations 0.28 eV (22%) too high. In rev-vdW-DF2, 29 differences between them of over 0.2 eV (0.87 on average) were 58% off, and 86% had the right sign. So rev-vdW-DF2 missed our pass mark (0.2 eV and 25%, with differences under 50% off and 85% right in sign). RPBE met it. Trends between faces are barely tested. No measured case had a halogen, a precursor or a large ligand, or was on Mo or a silicide.", "A random 162 steps were searched again on PET-MAD alone, about three times as hard and from another seed. In rev-vdW-DF2 its top was over 0.1 eV lower (about 14% of a typical barrier) in 24, and that much higher in 11. Only 10 of the lower ones were converged saddles that lead to the products, and those were at most 0.5 eV lower.", "As a test of the program alone, VASP made r²SCAN+rVV10 single points on the same structures for 1099 steps of smaller fragments without spin. Its barriers differed from our DFT code's by a mean 0.004 eV (0.6% of their mean size), and by at most 0.03."], "outcome": "The top is a saddle that was converged on DFT's forces, with a negative curvature along its mode. DFT relaxations from its two sides gave the structures before and after it. Those could stop at 0.05 eV/Å, so either may be a shelf and no true minimum.", "top_above_the_reactants_eV": {"r²SCAN+rVV10": 0.83, "optB88-vdW": 0.77, "RPBE": 0.68}, "reaction_energy_eV": {"rev-vdW-DF2": -0.08, "r²SCAN+rVV10": -0.03, "optB88-vdW": -0.06, "RPBE": 0.01, "range": "0.09 eV, of values near zero (0.05 eV without RPBE)", "signs": "too near zero to tell"}, "rates": {"about": "By transition-state theory, at kT/h over the highest in free energy of the top and the two sides, with no tunnelling, diffusion or count of equivalent paths. Where two fragments meet, a constant is per site, and is to be multiplied by both coverages. The adsorbate's atoms vibrate harmonically on a rigid slab, with imaginary modes and those under 50 cm⁻¹ raised to that, which understates the entropy of what is loosely bound.", "°C": [200, 300, 400], "forward": {"rev-vdW-DF2_zero_point_change_to_the_top_eV": -0.03, "rev-vdW-DF2_prefactor_over_the_top_at_300_°C_per_s": "4.0e+12", "log10_rate_constant_per_s": {"rev-vdW-DF2": [4.6, 6.0, 7.0], "r²SCAN+rVV10": [4.0, 5.5, 6.6], "optB88-vdW": [4.7, 6.1, 7.1], "RPBE": [5.6, 6.9, 7.7], "range": [1.6, 1.4, 1.1], "range_without_RPBE": [0.7, 0.6, 0.5]}}, "backward": {"rev-vdW-DF2_zero_point_change_to_the_top_eV": -0.06, "rev-vdW-DF2_prefactor_over_the_top_at_300_°C_per_s": "1.9e+13", "log10_rate_constant_per_s": {"rev-vdW-DF2": [4.7, 6.3, 7.4], "r²SCAN+rVV10": [4.6, 6.2, 7.3], "optB88-vdW": [5.0, 6.5, 7.6], "RPBE": [6.7, 7.9, 8.8], "range": [2.1, 1.7, 1.5], "range_without_RPBE": [0.4, 0.3, 0.3]}}}, "in_rev-vdW-DF2": {"apart": {"cyclo[CH(SiCl)CHCHCHCH]*": "Si to 1 Si and 1 Ti", "(Cp)*": "C to 1 Ti (×5)", "SiCl*": "Si to 3 Si and 2 Ti"}, "along_the_path": {"before": {"eV_against_the_top_on_the_structures_mesh": -0.57, "parting_Si2–C3_Å": 1.96, "bonded": "Si to 1 Si and 1 Ti"}, "top": {"eV_against_the_top_on_the_structures_mesh": 0.0, "parting_Si2–C3_Å": 3.06, "bonded": "Si to 2 Si and 1 Ti; C to 1 Si"}, "after": {"eV_against_the_top_on_the_structures_mesh": -0.41, "parting_Si2–C3_Å": 4.19, "bonded": "Si to 3 Si and 2 Ti; C to 1 Si"}}, "at_the_top": {"bonds_to_the_slab_Å": {"Si2–Si(s)": [2.38, 2.46], "Si2–Ti(s)": [2.47], "C5–Si(s)": [2.02]}, "own_bonds_Å": {"Cl1–Si2": 2.08, "C3–C5": 1.47, "C5–C7": 1.48, "C7–C9": 1.37, "C3–C11": 1.37, "C9–C11": 1.45}, "bader_charges_e": {"Cl1": -0.73, "Si2": 0.5, "C3": -0.08, "C5": -0.51, "C7": -0.07, "C9": -0.04, "C11": -0.04}, "work_function_eV": {"clean": 4.68, "with_it": 4.59}, "d_band_centre_of_the_bonded_atoms_when_clean_eV": 1.13, "largest_move_of_a_slab_atom_Å": 0.28, "wavenumbers_cm-1": "46i 37 53 70 85 96 107 178 196 222 272 533 555 625 706 739 804 806 866 882 899 948 974 1021 1066 1097 1207 1271 1365 1413 1515 2984 3101 3110 3120 3133", "structure_Å": "Cl1 0.00 0.00 2.63; Si2 -1.25 -0.28 0.99; C3 -3.20 -1.62 2.93; H4 -3.13 -0.55 3.11; C5 -4.34 -2.28 2.27; H6 -5.35 -1.91 2.51; C7 -4.07 -3.73 2.45; H8 -4.75 -4.52 2.12; C9 -2.85 -3.89 3.03; H10 -2.36 -4.83 3.24; C11 -2.31 -2.58 3.34; H12 -1.35 -2.40 3.83; Ti(s) -2.77 -0.33 -0.96; Si(s) -0.71 -1.89 -0.69; Si(s) -1.54 1.98 0.06; Si(s) -4.31 -2.01 0.27"}}, "notes_on_the_results": {"doubts": ["(Cp)* moves an atom of the slab by 1.39 Å, so it doesn't simply lie on the face as that was cut."]}, "run_times": ["a search for a fragment's poses with the learned potential PET-MAD (84 atoms): 673 s on 16 vCPUs (AMD EPYC).", "a search for a step's saddles with the learned potential PET-MAD (84 atoms): 1,463 s on 16 vCPUs (AMD EPYC).", "rev-vdW-DF2 search for a saddle and its ends in our DFT code, with the learned potential PET-MAD choosing the steps, 2 runs (84 atoms): 364 to 1,348 s each on 16 vCPUs (AMD EPYC).", "rev-vdW-DF2 relaxation of a slab in our DFT code (72 atoms): 25 s on 16 vCPUs (AMD EPYC).", "rev-vdW-DF2 single point on a slab in our DFT code, with a search for lower electronic states, 3 runs (72 to 84 atoms): 15 to 433 s each on 16 vCPUs (AMD EPYC).", "r²SCAN+rVV10 single point on a slab in our DFT code, with a search for lower electronic states, 2 runs (72 to 84 atoms): 68 to 160 s each on 16 vCPUs (AMD EPYC).", "optB88-vdW single point on a slab in our DFT code, with a search for lower electronic states, 2 runs (72 to 84 atoms): 23 to 49 s each on 16 vCPUs (AMD EPYC).", "RPBE single point on a slab in our DFT code, with a search for lower electronic states, 2 runs (72 to 84 atoms): 31 to 34 s each on 16 vCPUs (AMD EPYC).", "searches for saddles and their ends with a learned potential, and not DFT (84 atoms): 39 s on one shared H100.", "rev-vdW-DF2 force constants of an adsorbate by finite differences in our DFT code, 2 runs (84 atoms): 434 to 591 s each on 16 vCPUs (AMD EPYC)."]}